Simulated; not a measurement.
{"formula": "NaTlCuBr3", "space_group": "P2_1/m", "property": "relaxed structure and formation energy", "method": {"name": "r²SCAN+rVV10", "program": "our DFT code"}, "notes": ["A learned potential took the relaxation's first steps, and DFT finished it. No distortion of lower symmetry was looked for, except any that an order of spins or orbitals brings, so the crystal may be unstable against one.", "The values with spin–orbit coupling rest on a further run, with no atom moved. All the others leave it out. In our tests on six compounds, our DFT code and VASP differed by 0.01 eV per atom on average in the coupling's effect on the formation energy.", "The hull is built from a list of measured and predicted phases of these elements, in the same method. Most of those were relaxed by a learned potential and then loosely by DFT, which in a few left the potential's cell as it was.", "In our tests the cohesive energies of 22 transition metals missed by 0.4 eV per atom on average, and a compound carries its elements' errors in proportion.", "Without spin–orbit coupling, which lowers free atoms of Tl, Pb, Bi and Po, the cohesive energy is too high.", "A label such as Br1 counts that element's sites, in the structure's order.", "The formation energy is relative to bcc Na, hcp Tl, fcc Cu and solid Br₂.", "Our list of phases has no other structure of this formula, so none was compared.", "r²SCAN binds monovalent Cu in halides too weakly against divalent Cu and the metal, by 0.3 to 0.5 eV for each Cu atom in our tests against measurement. So it makes the real CuCl, CuBr and CuI unstable, and halides with less Cu too stable.", "r²SCAN+rVV10 puts Cu's and Ag's filled d levels too high, so such a compound's gap is typically 1 to 2 eV too narrow, and can close.", "With spin–orbit coupling a gap in r²SCAN+rVV10 is usually too narrow, so it needn't be nearer the real one than the gap without."], "structure": {"cell": {"a": 9.098, "b": 4.113, "c": 9.268, "beta": 104.55}, "sites": [["Na", "2e", 0.1587, 0.25, 0.1399], ["Tl", "2e", 0.6952, 0.25, 0.2243], ["Cu", "2e", 0.5643, 0.25, 0.58], ["Br", "2e", 0.0506, 0.25, 0.8196], ["Br", "2e", 0.291, 0.25, 0.4694], ["Br", "2e", 0.6095, 0.25, 0.8547]], "relaxed_in": "r²SCAN+rVV10", "before_relaxation": {"source": "a calculated one from the Alexandria database", "space_group": "P2_1/m", "cell": {"a": 9.364, "b": 4.206, "c": 9.588, "beta": 104}, "sites": [["Na", "2e", 0.1565, 0.25, 0.1458], ["Tl", "2e", 0.6916, 0.25, 0.2115], ["Cu", "2e", 0.5658, 0.25, 0.5758], ["Br", "2e", 0.0587, 0.25, 0.8295], ["Br", "2e", 0.2968, 0.25, 0.4744], ["Br", "2e", 0.6114, 0.25, 0.8452]]}}, "values": {"formation_energy_eV_per_atom": -1.007, "energy_above_hull_meV_per_atom": 33, "cohesive_energy_eV_per_atom": 3.02, "band_gap_eV": 2.26, "gap_is_direct": true, "least_direct_gap_eV": 2.26, "density_g_per_cm3": 5.25, "volume_Å3_per_atom": 27.97, "magnetic_order": "none", "formation_energy_with_spin_orbit_eV_per_atom": -0.977, "band_gap_with_spin_orbit_eV": 2.15, "least_direct_gap_with_spin_orbit_eV": 2.15, "dimensions_of_bonding": 3, "is_polar": false, "nearest_neighbours_Å": {"Cu–Br": 2.44, "Na–Br": 2.88, "Tl–Br": 3.2}, "neighbours": {"Na": "6 Br at 2.88 to 2.99 Å [NaBr₆ octahedron, angles 83 to 94°]", "Tl": "7 Br at 3.20 to 3.48 Å", "Cu": "4 Br (1 at 2.44, 1 at 2.47 and 2 at 2.54 Å) and 2 Cu at 2.63 Å [CuBr₄ tetrahedron, angles 103 to 116°]", "Br1": "3 Na (1 at 2.88 and 2 at 2.89 Å) and 2 Tl at 3.20 Å", "Br2": "3 Cu (1 at 2.44 and 2 at 2.54 Å), 1 Na at 2.99 Å and 2 Tl at 3.48 Å", "Br3": "1 Cu at 2.47 Å, 2 Na at 2.94 Å and 3 Tl (1 at 3.32 and 2 at 3.38 Å)"}, "shortest_distances_of_other_pairs_Å": {"Na–Cu": 3.75, "Tl–Cu": 3.78, "Na–Na": 3.94}, "lowest_mixture_of_other_formulas": [{"formula": "Tl2CuBr3", "space_group": "Pnnm", "share_of_atoms": 0.5, "formation_energy_eV_per_atom": -0.763, "structure_is_by_analogy": true}, {"formula": "NaBr", "space_group": "Fm-3m", "share_of_atoms": 0.333, "formation_energy_eV_per_atom": -1.8, "structure_is_from": "the Materials Project"}, {"formula": "Cu3Br4", "space_group": "P-43m", "share_of_atoms": 0.146, "formation_energy_eV_per_atom": -0.405, "structure_is_from": "OQMD"}, {"formula": "Cu", "share_of_atoms": 0.021}], "energy_above_that_mixture_meV_per_atom": 33}, "notes_on_the_results": {"notes": ["Through its 6 Br, Na shares edges with 4 Na, 4 Tl and 2 Cu, and corners with 6 Tl and 1 Cu. Through its 7 Br, Tl shares faces with 2 Tl, edges with 4 Na, 2 Tl and 3 Cu, and corners with 6 Na and 3 Cu. Through its 4 Br, Cu shares edges with 2 Na, 3 Tl and 2 Cu, and corners with 1 Na, 3 Tl and 2 Cu (Cu–Br–Cu 108°).", "No moments survive from a start with parallel spins.", "The band gap is direct, at the zone-boundary point k = (0.5, 0, −0.5). Here k is in the reciprocal axes of the conventional cell."], "on_the_method": {"known_error": "On compounds with a large volume per atom in our tests, it missed measured formation enthalpies by 0.06 eV per atom and volumes by 1.7% on average. Its competing phases and elements may have used any of our builds. Put on one zero, their energies agreed within 0.13 meV per atom in nine of ten, but about one magnetic run in fifty ended in another state."}}, "run_times": {"relaxation_and_ground_state": ["The learned potential PET-MAD, first guess at the structure, which DFT may not use (12 atoms): 15 s on 4 vCPUs (AMD EPYC).", "Our DFT code, r²SCAN+rVV10 single point, 2 runs (12 atoms, 24 k-points): 14 s and 21 s (spin-polarised) on 4 vCPUs (Intel Xeon).", "Our DFT code, r²SCAN+rVV10 relaxation, 2 runs (12 atoms): 9 s (112 k-points, 2 steps) and 13 s (24 k-points, 7 steps) on 16 vCPUs (Intel Xeon).", "Our DFT code, r²SCAN+rVV10 single point with band energies (12 atoms, 30 k-points, bands at 84 k-points): 21 s on 16 vCPUs (AMD EPYC).", "Our DFT code, r²SCAN+rVV10 single point with band energies (12 atoms, 30 k-points, bands at 19 k-points): 27 s on 4 vCPUs (Intel Xeon).", "Our DFT code, r²SCAN+rVV10+SOC single point with band energies, 2 runs (12 atoms, 24 k-points): 5 s (with a search for the band edges over many further k-points) and 6 s (bands at 13 k-points) on 16 vCPUs (AMD EPYC).", "Together these used 20 vCPU-minutes."]}}